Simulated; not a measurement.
{"formula": "ScFeSi", "space_group": "I4/mmm", "property": "optical response and colour of a metal", "method": {"name": "r²SCAN", "program": "dft", "known_error": "In our tests on 21 metals, its reflectance near 633 nm missed the measured one by 4 percentage points in the median, but by 19 to 28 in copper, TiN and AuAl₂, and in an earlier test by 38 in VN."}, "notes": ["The spectrum is that of independent particles, without local fields or spin–orbit coupling. The free electrons' damping isn't calculated, but taken as 0.1 eV. The transitions between bands are smeared by 0.1 eV, and their lifetimes, which would smooth peaks and dips, are left out.", "A reflectance is a flat surface's at normal incidence, and the colour is that of its mirror reflection in daylight. They and ε are means over polarisations. The film is free-standing and has that mean ε, and the sunlight is AM1.5G. The sphere is far smaller than the wavelength, and a value for a range is a mean over photon energy. The dip is the lowest clear local minimum from 390 to 750 nm, and its place is only rough.", "These are the figures of the magnetic order that is given, and can change much with that order. The plasma energy and colour can be far off if the moments are false.", "The lowest plasmon is taken as the first energy at which ε₁ rises through zero with an ε₂ under 2, or under 5 if that zero is sharp. The strongest peak of energy loss can lie far higher. Over 8 eV ε₁ often grazes zero, so the plasmon can be many eV wide, and another zero could have counted. Its energy hasn't been tested against measurement.", "The remaining notes are on the crystal's structure and ground state.", "r²SCAN puts the magnetic metals Cr, Fe and Co too low in energy beside many of their compounds, so one that has been made can seem unstable, most of all where that element is among its competing phases.", "r²SCAN can give a metal moments that are too large, or that the real one lacks, and can choose the wrong order."], "caution": "The crystal's structure or ground state is in some doubt; see the notes after the results.", "structure": {"cell": {"a": 3.742, "c": 13.561}, "sites": [["Sc", "4e", 0, 0, 0.1694], ["Fe", "4c", 0, 0.5, 0], ["Si", "4e", 0, 0, 0.3828]], "relaxed_in": "r²SCAN", "starting_structure": "a calculated one from the Alexandria database"}, "values": {"unscreened_plasma_energy_of_free_electrons_eV": 3.21, "polarisation_of_plasmon_and_onset": "none, as they are those of the mean ε", "lowest_plasmon_eV": 17.14, "interband_onset_eV": null, "reflectance_percent": {"450 nm": 41, "550 nm": 46, "633 nm": 51, "650 nm": 52}, "permittivity_at_633_nm": {"ε1": -0.8, "ε2": 16}, "dip_in_reflectance": {"wavelength_nm": 430, "reflectance_percent": 40}, "interband_ε2": {"0.5 eV": 57, "0.75 eV": 37, "1 eV": 28, "1.25 eV": 27, "1.5 eV": 23, "2 eV": 15, "3 eV": 12, "5 eV": 7.8}, "plasmonic_quality_−ε1/ε2_at_633_nm": 0.05, "colour_CIELAB": {"L*": 74, "a*": 1, "b*": 5, "C*": 5}, "sunlight_absorbed_by_an_opaque_piece_percent": 47, "daylight_through_a_10_nm_film_percent": 32, "width_of_hyperbolic_range_eV": 0.0, "absorption_of_a_small_sphere_in_water_um2_per_um3": {"400 to 700 nm": 18, "700 to 1350 nm": 6.0}, "mean_interband_ε2_from_800_to_2500_nm": 33}, "ground_state": {"method": "r²SCAN", "program": "dft", "energy_above_hull_meV_per_atom": 39, "magnetic_order": "ferromagnetic"}, "notes_on_the_results": {"notes": ["The mean ε₁ first rises through zero at 1.01 eV, but with an ε₂ of 29 that is too damped to count as a plasmon. The lowest zero that is sharp, or has little loss, is the plasmon at 17.14 eV.", "Up to 8 eV, the mean ε₂ of the transitions between bands has a local peak of 8.2 at 6.4 eV. It is already over 1 at 0.3 eV, the lowest energy that is looked at, so no onset is given. A clear window, in which it stays under 1 just above the plasmon, is looked for only where the plasmon lies under 5 eV.", "At 633 nm, depending on the polarisation, it reflects 53% across c and 47% along c, a contrast of 6 points.", "The absorption of a small sphere of it in water has no strong, clear peak between 0.5 and 5 eV, but rises to 49 μm² per μm³ by 5 eV. The sphere's plasmon needs ε₁ near −3.5 and a small ε₂.", "From 3.17 eV to 4.34 eV, ε₁ is negative for one polarisation and positive for another, and that is the widest of several such stretches. But to count as hyperbolic it has to be larger in size than ε₂ in both, and no such range is 0.05 eV wide. Within that stretch it comes nearest at 4.15 eV, where ε is −0.92 + 7.7i across c and 0.95 + 8.2i along c.", "The remaining notes are on the crystal's structure and ground state.", "The crystal lies 39 meV per atom above another structure of this formula, one from the Materials Project in space group Pnma."]}, "run_times": {"this_property": ["r²SCAN single point with independent-particle optics (6 atoms, 1,125 k-points, 84 bands, k·p interpolation between the k-points, spin-polarised): 2.2 min on 4 vCPUs (Intel Xeon)."]}}